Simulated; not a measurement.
{"formula": "CaLaCu", "space_group": "I4mm", "property": "plasma frequency and Fermi velocity", "method": {"name": "r²SCAN+rVV10", "program": "The DFT code and BoltzTraP2 26.3.1", "known_error": "In our tests on 28 metals, its plasma frequencies missed the measured ones by 13% in the median and were mostly too high, most of all in the magnets Fe and FeSn, at 1.7 and 2.6 times the measured."}, "notes": ["BoltzTraP2 interpolated the bands from 212 irreducible k-points. The sums over the Fermi surface are at 300 K, without spin–orbit coupling. The plasma frequency is Drude's, unscreened. All electrons are taken to have one mean free path λ, which isn't calculated. Correlations that make electrons heavier are left out.", "These are the figures of the magnetic order that is given, and can change much with that order."], "caution": "The crystal's structure or ground state is in some doubt; see the notes after the results.", "values": {"plasma_frequency_eV": 3.35, "rms_fermi_velocity_1e5_m_per_s": 3.57, "resistivity_times_mean_free_path_1e-16_ohm_m2": 16.6, "lowest_plasma_frequency_eV": 2.97, "highest_plasma_frequency_eV": 3.53, "resistivity_times_mean_free_path_along_best_axis_1e-16_ohm_m2": 15.1, "resistivity_times_mean_free_path_along_worst_axis_1e-16_ohm_m2": 20.5, "spin_polarisation_of_current_percent": -8}, "structure": {"cell": {"a": 3.584, "c": 13.421}, "sites": [["Ca", "2a", 0, 0, 0], ["La", "2a", 0, 0, 0.2589], ["Cu", "2a", 0, 0, 0.6334]], "relaxed_in": "r²SCAN+rVV10", "starting_structure": "a calculated one from the Alexandria database"}, "ground_state": {"method": "r²SCAN+rVV10", "program": "dft", "energy_above_hull_meV_per_atom": 86, "magnetic_order": "ferromagnetic"}, "notes_on_the_results": {"notes": ["The plasma frequency is 3.53 eV in the ab plane and 2.97 along c, with a root mean square of 3.35.", "The resistivity times λ is 15.1 × 10⁻¹⁶ Ω m² in the ab plane and 20.5 along c, with a harmonic mean of 16.6.", "The mean plasma frequency is 2.28 eV for the majority spin and 2.46 eV for the minority spin, which add in squares. In these sums the two spins have 0.49 and 0.48 states per eV and atom, with root-mean-square velocities of 3.42 and 3.72 × 10⁵ m/s. With one relaxation time, the current's spin polarisation is 8%, in favour of the minority spin.", "The remaining notes are on the crystal's structure and ground state.", "Another structure of this formula, one from Alexandria in space group Cmcm, lies 57 meV per atom below the crystal.", "DFT often gives a metal weak moments that the real one lacks, so this one's may not be real."]}, "run_times": {"this_property": ["r²SCAN+rVV10 single point with band energies, 3 runs (3 atoms, 2,700 k-points, spin-polarised): from 10 s (bands at 100 k-points) to 40 s (bands at 320 k-points) on 16 vCPUs, summing to 62 s.", "BoltzTraP2, band interpolation and Boltzmann transport, 2 runs (3 atoms, 5 bands): 7 s (100 irreducible k-points) and 7 s (212 irreducible k-points) on 4 vCPUs (AMD EPYC).", "Together these used 17 vCPU-minutes."]}}